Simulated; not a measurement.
{"formula": "LiBS3", "space_group": "Pnma", "property": "Bader charges", "method": {"name": "r²SCAN, with Bader's analysis of the density", "program": "our DFT code", "known_error": "In our tests on over 100 crystals, our DFT code's and VASP's mean charges of an element differed by 0.01 e in the median, and by about 0.3 e at most, in perchlorates, where our DFT code's match a calculation with all the electrons."}, "notes": ["Sites are numbered by element in the order of the structure's list, and are given only where an element's atoms differ by 0.05 e or more.", "A Bader charge is not an oxidation state: in a salt it's usually smaller, and in an alloy it also counts how the atoms share the space.", "Our own script averages the atoms' charges, and gives any maximum of the density on a bond between two like atoms of a non-metal or metalloid to those atoms.", "The remaining notes are on the crystal's structure and ground state.", "The gap in r²SCAN is typically 20 to 30% too narrow, by our tests."], "caution": "The crystal's structure or ground state is in some doubt; see the notes after the results.", "values": {"mean_charges_e": {"Li": 0.89, "B": 1.58, "S": -0.83}, "charges_of_unlike_sites_e": {"S1": -1.18, "S2": -0.65}, "mean_basin_volumes_Å3": {"Li": 3.6, "B": 3.9, "S": 24.3}}, "structure": {"cell": {"a": 5.562, "b": 9.073, "c": 6.369}, "sites": [["Li", "4a", 0, 0, 0], ["B", "4c", 0.0098, 0.25, 0.3967], ["S", "4c", 0.3632, 0.25, 0.3765], ["S", "8d", 0.0867, 0.5866, 0.4243]], "relaxed_in": "r²SCAN", "starting_structure": "a calculated one from the Alexandria database"}, "ground_state": {"method": "r²SCAN", "program": "our DFT code", "energy_above_hull_meV_per_atom": 33, "magnetic_order": "none"}, "notes_on_the_results": {"notes": ["The remaining notes are on the crystal's structure and ground state.", "Learned potentials relaxed some other structures of this formula and put them higher, and DFT didn't calculate them, so one may still be lower."]}, "run_times": {"this_property": ["Our DFT code, r²SCAN single point with Bader charges (20 atoms, 120 k-points): 39 s on 4 vCPUs (Intel Xeon)."]}}